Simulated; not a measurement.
{"formula": "C22H46N6S2", "space_group": "P-1", "property": "Bader charges", "method": {"name": "r²SCAN+rVV10, with Bader's analysis of the density", "program": "our DFT code", "known_error": "In our tests on over 100 crystals, our DFT code's and VASP's mean charges of an element differed by 0.01 e in the median, and by about 0.3 e at most, in perchlorates, where our DFT code's match a calculation with all the electrons."}, "notes": ["Sites are numbered by element in the order of the structure's list, and are given only where an element's atoms differ by 0.05 e or more.", "A Bader charge is not an oxidation state: in a salt it's usually smaller, and in an alloy it also counts how the atoms share the space.", "Our own script averages the atoms' charges, and gives any maximum of the density on a bond between two like atoms of a non-metal or metalloid to those atoms.", "The remaining notes are on the crystal's structure and ground state.", "In a crystal of molecules, the gap in r²SCAN+rVV10 was typically 35 to 45% narrower than by G₀W₀ in our tests."], "values": {"mean_charges_e": {"C": 0.25, "H": 0.05, "N": -1.23, "S": -0.16}, "charges_of_unlike_sites_e": {"C1": 0.03, "C2": 0.03, "C3": 0.33, "C4": 0.04, "C5": 0.01, "C6": 0.39, "C7": 0.37, "C8": -0.01, "C9": 0.35, "C10": 0.87, "C11": 0.33, "H1": -0.01, "H2": -0.02, "H3": 0.02, "H4": 0.03, "H5": 0.02, "H6": 0.01, "H7": -0.01, "H8": -0.02, "H9": 0.0, "H10": 0.03, "H11": -0.01, "H12": 0.02, "H13": -0.01, "H14": 0.02, "H15": 0.01, "H16": 0.03, "H17": -0.01, "H18": 0.01, "H19": 0.47, "H20": -0.01, "H21": 0.47, "H22": 0.01, "H23": 0.06, "N1": -1.09, "N2": -1.3, "N3": -1.29}, "mean_basin_volumes_Å3": {"C": 7.8, "H": 6.4, "N": 12.3, "S": 32.8}}, "structure": {"cell": {"a": 7.346, "b": 9.462, "c": 9.157, "alpha": 84.48, "beta": 76.93, "gamma": 80.67}, "sites": [["C", "2i", 0.0054, 0.2966, 0.1208], ["C", "2i", 0.1185, 0.8022, 0.9177], ["C", "2i", 0.1731, 0.3633, 0.576], ["C", "2i", 0.1876, 0.3023, 0.0036], ["C", "2i", 0.1773, 0.2047, 0.6277], ["C", "2i", 0.2002, 0.1098, 0.4982], ["C", "2i", 0.3034, 0.7998, 0.8032], ["C", "2i", 0.3127, 0.398, 0.045], ["C", "2i", 0.3432, 0.5465, 0.4343], ["C", "2i", 0.4257, 0.0656, 0.2575], ["C", "2i", 0.4651, 0.4081, 0.6307], ["H", "2i", 0.0401, 0.2591, 0.2299], ["H", "2i", 0.073, 0.5947, 0.8659], ["H", "2i", 0.0425, 0.9117, 0.9216], ["H", "2i", 0.0439, 0.1896, 0.7049], ["H", "2i", 0.0765, 0.1347, 0.4468], ["H", "2i", 0.0917, 0.387, 0.4878], ["H", "2i", 0.0988, 0.4316, 0.6689], ["H", "2i", 0.1532, 0.3405, 0.8949], ["H", "2i", 0.1474, 0.7707, 0.0296], ["H", "2i", 0.2076, -0.0034, 0.5373], ["H", "2i", 0.2467, 0.5105, 0.046], ["H", "2i", 0.2645, 0.1934, -0.0103], ["H", "2i", 0.2577, 0.6274, 0.5113], ["H", "2i", 0.2696, 0.5438, 0.3434], ["H", "2i", 0.2743, 0.8276, 0.6907], ["H", "2i", 0.2887, 0.1692, 0.6902], ["H", "2i", 0.3383, 0.3659, 0.1574], ["H", "2i", 0.3818, 0.6905, 0.8007], ["H", "2i", 0.3874, 0.934, 0.9422], ["H", "2i", 0.3839, 0.484, 0.7145], ["H", "2i", 0.4273, 0.2198, 0.4006], ["H", "2i", 0.4497, 0.3918, 0.9668], ["H", "2i", 0.4853, 0.3021, 0.6883], ["N", "2i", 0.3608, 0.4044, 0.5128], ["N", "2i", 0.3701, 0.1316, 0.3868], ["N", "2i", 0.4155, 0.9009, 0.8355], ["S", "2i", 0.3043, 0.943, 0.2133]], "relaxed_in": "r²SCAN+rVV10", "starting_structure": "a measured one from the Crystallography Open Database"}, "ground_state": {"method": "r²SCAN+rVV10", "program": "our DFT code", "energy_above_hull_meV_per_atom": 94, "magnetic_order": "none"}, "notes_on_the_results": {"notes": ["The remaining notes are on the crystal's structure and ground state.", "Its volume ends 6% smaller than in the measured structure from which it began. The calculation leaves out thermal and zero-point expansion."]}, "run_times": {"this_property": ["Our DFT code, r²SCAN+rVV10 single point with Bader charges (76 atoms, 72 k-points): 43 s on 16 vCPUs (AMD EPYC)."]}}